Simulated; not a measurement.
{"formula": "HfZrO4", "space_group": "P-1", "property": "a dopant's or impurity's charge states, levels and formation energy", "of": {"defect": "Pt on Hf's site"}, "series": ["Guests on Hf's site in HfZrO4 (P-1)", "Pt on Hf's site in different crystals"], "results": {"r²SCAN": {"method": {"name": "r²SCAN supercell at one k-point, searched from several starting structures in PBEsol, with more supplied afterwards, corrected for its size, and set against HSE06's band edges, with the energies of the states that are stable or nearly so from a larger supercell of 144 atoms", "program": "VASP 6.6.1 for the supercells and the alignment of the band edges, and our DFT code for the host's permittivities, gap in HSE06 and competing phases, with our own scripts for the search, the relaxations and the size correction", "known_error": "As it's run here, against 33 measured levels of 4d and 5d metals on a site (21 in Si or Ge), this method was 0.18 eV off on average, or 14% of the gap (35% at worst), and mostly too high, where guessing mid-gap is 26% off. Any that it didn't find in the gap (5) count as at its edge. That passed our mark. The tests of the method as it's run here weren't blind: the calculation, and our rules for which values count, were refined after results on those cases had been seen, though nothing was fitted to them. Formation energies were checked only for 8 interstitial 3d metals in Si, and were 0.43 eV (16%) from measured ones on average, and mostly too low.", "formation_energies": "They are VASP's, all lowered by 0.33 eV, which is our DFT code's difference from it on single points at a charge of 0, each with its own elements. That is because VASP's PAW files here are lighter. The codes' difference can change with the guest's valence and bonds, so at another charge most of that shift may not apply."}, "values": {"host_band_gap_in_HSE06_eV": 5.38, "stable_charges": [2, 1, 0, -2, -4], "transition_levels": [{"charges": "+2/+1", "above_valence_band_eV": 0.33, "below_conduction_band_eV": 5.05}, {"charges": "+1/0", "above_valence_band_eV": 0.97, "below_conduction_band_eV": 4.41}, {"charges": "0/-2", "above_valence_band_eV": 2.94, "below_conduction_band_eV": 2.44}, {"charges": "-2/-4", "above_valence_band_eV": 4.54, "below_conduction_band_eV": 0.84}], "formation_energy_with_fermi_level_at_valence_band_top_eV": {"+2": 0.13, "+1": 0.46, "0": 1.43, "-1": 4.77, "-2": 7.3, "-3": 12.26, "-4": 16.38}, "formation_energy_with_fermi_level_in_mid_gap_eV": 1.43, "growth_for_these_energies": {"favours_the_defect": "most", "chemical_potentials_from_elements_at_0_K_eV": {"Pt": 0.0, "Hf": -9.21}, "in_equilibrium_with": ["O₂ gas at 1000 K and 1 bar", "elemental Pt", "solid HfO₂ from the Materials Project"]}, "unpaired_electrons": {"+2": 0, "+1": 1, "0": 0, "-2": 0, "-4": 0}, "capture_of_a_carrier": {"charge_before": -1, "captures": "electron", "zero_phonon_line_eV": 2.84, "relaxation_energy_eV": 2.4, "mean_phonon_energy_meV": null, "huang_rhys_factor": null, "classical_barrier_to_nonradiative_capture_eV": null, "emission_peak_if_radiative_eV": null, "emission_width_at_300_K_eV": null}}, "bader_charges": {"method": "Bader's partition of r²SCAN's density in our DFT code, on VASP's structures and spins, in units of e. They are usually much smaller than formal charges.", "by_the_cell's_charge": {"+2": {"atom_that_it_replaces": 2.73, "nearest_neighbours": [{"element": "O", "count": 7, "mean_charge": -1.1, "in_the_perfect_crystal": -1.36}]}, "+1": {"guest": 1.82, "atom_that_it_replaces": 2.73, "nearest_neighbours": [{"element": "O", "count": 6, "mean_charge": -1.13, "in_the_perfect_crystal": -1.35}]}, "0": {"guest": 1.65, "atom_that_it_replaces": 2.73, "nearest_neighbours": [{"element": "O", "count": 6, "mean_charge": -1.19, "in_the_perfect_crystal": -1.35}]}, "−2": {"guest": 0.9, "atom_that_it_replaces": 2.73, "nearest_neighbours": [{"element": "O", "count": 4, "mean_charge": -1.23, "in_the_perfect_crystal": -1.35}]}, "−4": {"guest": 0.01, "atom_that_it_replaces": 2.73, "nearest_neighbours": [{"element": "O", "count": 2, "mean_charge": -1.2, "in_the_perfect_crystal": -1.33}]}}}, "second_code": {"method": "Our DFT code repeated the stable states in r²SCAN as single points on VASP's structures and spins, with its own PAW files and its own energies of the elements. It then searched each for a lower electronic state, with the spin free and the atoms held. The structures, the band edges, any change in a larger supercell and any hydrogen-like estimate are taken from the first calculation, so those aren't checked.", "levels_above_valence_band": {"(+2/+1)": {"VASP_eV": 0.33, "dft_eV": 0.37, "difference_as_percent_of_the_gap": 0.7}, "(+1/0)": {"VASP_eV": 0.97, "dft_eV": 1.02, "difference_as_percent_of_the_gap": 0.9}, "(0/−2)": {"VASP_eV": 2.94, "dft_eV": 2.97, "difference_as_percent_of_the_gap": 0.6}, "(−2/−4)": {"VASP_eV": 4.54, "dft_eV": 4.55, "difference_as_percent_of_the_gap": 0.3}}, "formation_energy_from_the_elements_in_mid_gap": {"VASP_eV": 10.97, "dft_eV": 10.64, "difference_as_percent": -3.0}, "search_by_charge": {"+2": "It found no state more than 0.05 eV lower.", "+1": "It found no state more than 0.05 eV lower.", "0": "It found no state more than 0.05 eV lower.", "−2": "It found no state more than 0.05 eV lower.", "−4": "It found no state more than 0.05 eV lower."}}, "g0w0": {"method": "Our DFT code ran G₀W₀ from r²SCAN, without spin–orbit coupling, on the host's own cell, with a k-mesh of 3×3×3, and on the defect's closed shells, with the supercell's 72 sites and one k-point. A closed shell's quasiparticle gives the level with the atoms held, and our own code corrects that for the cell's size, taking its charge as a point. VASP's energy of the relaxation that follows is added where an electron leaves, and subtracted where one arrives. A level that takes several electrons at once is the mean of its steps. These levels weren't converged in the cell's size or checked against measurements, and a d or f level can depend strongly on the functional from which G₀W₀ starts.", "host's_gap_eV": 5.74, "levels": {"(+2/+1)": {"r²SCAN's_level_as_percent_of_HSE06's_gap": 6, "G₀W₀'s_level_above_its_valence_band_eV": 0.24, "as_percent_of_its_gap": 4, "steps": [{"from_charge": 2, "to_charge": 1, "G₀W₀'s_level_with_the_atoms_held_eV": 1.26, "r²SCAN's_relaxation_energy_eV": 0.95, "change_in_a_larger_supercell_eV": -0.06}]}, "(+1/0)": {"r²SCAN's_level_as_percent_of_HSE06's_gap": 18, "G₀W₀'s_level_above_its_valence_band_eV": 0.67, "as_percent_of_its_gap": 12, "steps": [{"from_charge": 0, "to_charge": 1, "G₀W₀'s_level_with_the_atoms_held_eV": 0.18, "r²SCAN's_relaxation_energy_eV": 0.46, "change_in_a_larger_supercell_eV": 0.03}]}, "(0/−2)": {"r²SCAN's_level_as_percent_of_HSE06's_gap": 55, "G₀W₀'s_level_above_its_valence_band_eV": 2.97, "as_percent_of_its_gap": 52, "steps": [{"from_charge": 0, "to_charge": -1, "G₀W₀'s_level_with_the_atoms_held_eV": 4.61, "r²SCAN's_relaxation_energy_eV": 1.21}, {"from_charge": -2, "to_charge": -1, "G₀W₀'s_level_with_the_atoms_held_eV": 1.42, "r²SCAN's_relaxation_energy_eV": 1.11, "change_in_a_larger_supercell_eV": 0.01}]}, "(−2/−4)": {"r²SCAN's_level_as_percent_of_HSE06's_gap": 84, "G₀W₀'s_level_above_its_valence_band_eV": 4.78, "as_percent_of_its_gap": 83, "steps": [{"from_charge": -2, "to_charge": -3, "G₀W₀'s_level_with_the_atoms_held_eV": 6.14, "r²SCAN's_relaxation_energy_eV": 0.76, "change_in_a_larger_supercell_eV": 0.01}, {"from_charge": -4, "to_charge": -3, "G₀W₀'s_level_with_the_atoms_held_eV": 2.49, "change_in_a_larger_supercell_eV": 0.01}]}}}}, "HSE06": {"method": {"name": "HSE06 supercell at one k-point, with the atoms relaxed from where r²SCAN left them after a search in PBEsol, and from the structures that were supplied afterwards, and corrected for its size, with r²SCAN's changes of energy in a larger supercell of 144 atoms", "program": "Our DFT code, after the semilocal runs in VASP 6.6.1, with our own scripts for the search, the relaxations and the size correction", "known_error": "As it's run here, against 33 measured levels of 4d and 5d metals on a site (21 in Si or Ge), this method was 0.12 eV off on average, or 10% of the gap (32% at worst), and mostly too high, where guessing mid-gap is 26% off. Any that it didn't find in the gap (6) count as at its edge. That passed our mark. The tests of the method as it's run here weren't blind: the calculation, and our rules for which values count, were refined after results on those cases had been seen, though nothing was fitted to them."}, "values": {"host_band_gap_eV": 5.45, "stable_charges": [2, 1, 0, -2, -4], "transition_levels": [{"charges": "+2/+1", "above_valence_band_eV": 0.58, "below_conduction_band_eV": 4.87}, {"charges": "+1/0", "above_valence_band_eV": 0.83, "below_conduction_band_eV": 4.61}, {"charges": "0/-2", "above_valence_band_eV": 2.95, "below_conduction_band_eV": 2.5}, {"charges": "-2/-4", "above_valence_band_eV": 4.69, "below_conduction_band_eV": 0.76}], "further_charges_may_be_stable": true}}, "DD-RSH-CAM": {"method": {"name": "DD-RSH-CAM supercell at one k-point, with the atoms relaxed from where r²SCAN left them after a search in PBEsol, and from the structures that were supplied afterwards, and corrected for its size, with r²SCAN's changes of energy in a larger supercell of 144 atoms", "program": "Our DFT code, after the semilocal runs in VASP 6.6.1, with our own scripts for the search, the relaxations and the size correction", "known_error": "As it's run here, against 31 measured levels of 4d and 5d metals on a site (21 in Si or Ge), this method was 0.17 eV off on average, or 13% of the gap (32% at worst), and mostly too high, where guessing mid-gap is 25% off. Any that it didn't find in the gap (6) count as at its edge. That passed our mark. It gave no value for 2 more. The tests of the method as it's run here weren't blind: the calculation, and our rules for which values count, were refined after results on those cases had been seen, though nothing was fitted to them."}, "values": {"host_band_gap_eV": 6.53, "stable_charges": [2, 1, 0, -2, -4], "transition_levels": [{"charges": "+2/+1", "above_valence_band_eV": 1.23, "below_conduction_band_eV": 5.3}, {"charges": "+1/0", "above_valence_band_eV": 1.63, "below_conduction_band_eV": 4.9}, {"charges": "0/-2", "above_valence_band_eV": 3.5, "below_conduction_band_eV": 3.03}, {"charges": "-2/-4", "above_valence_band_eV": 5.39, "below_conduction_band_eV": 1.14}], "further_charges_may_be_stable": true}}}, "formation_energy_from_the_elements_in_mid_gap": {"about": "The guest comes from its element at 0 K, and any atom that it replaces returns to its own, so no compound limits their chemical potentials. The Fermi level is in the middle of HSE06's gap, and each method has its own lowest charge there. The elements have r²SCAN's structures and magnetic orders in each method, but for weak moments and moves worth under 0.05 eV, and any change that r²SCAN found in a larger supercell is added in each, unless the notes on HSE06 say otherwise. Unless it's noted otherwise, the r²SCAN and rev-vdW-DF2 values are VASP's, shifted by our DFT code's difference from it on single points in r²SCAN. The HSE06 value comes from the same code and supercells as its levels, with no dispersion forces. The rev-vdW-DF2 value comes from single points in VASP on r²SCAN's structures and spins, at each charge within 0.5 eV of the lowest in r²SCAN. HSE06's and rev-vdW-DF2's formation energies haven't been checked against measurements. HSE06's value rests on elemental Hf and Pt, and a hybrid is poorly suited to a metal with partly filled d bands. The shift of VASP's values is 0.33 eV downwards.", "r²SCAN": {"program": "VASP, shifted towards our DFT code", "charge": 0, "energy_eV": 10.64}, "HSE06": {"program": "our DFT code", "charge": 0, "energy_eV": 10.52, "by_charge_with_fermi_level_at_valence_band_top_eV": {"+2": 9.1, "+1": 9.68, "0": 10.52, "−2": 16.41, "−4": 25.79}}, "rev-vdW-DF2": {"program": "VASP, shifted towards our DFT code", "charge": 0, "energy_eV": 10.22}, "agreement": {"on_the_sign": "they agree", "spread_eV": 0.42, "spread_as_percent_of_the_mean_size": 4}}, "explaining_quantities": {"about": "These are for the first supercell, and the charges that came out stable, except those whose energy is only an estimate. Each functional relaxes from the last one's structure, and stops once it's predicted to gain under 8 meV more (16 in r²SCAN, after its first step), so distances may be a few hundredths of an Å off its own minimum, or still the last one's. One k-point can split bonds that should be equal, by as much as 6% for a soft centre in a narrow gap, and so a splitting of that size doesn't show a real distortion. A guest's move off its site may be false too. Orbitals are Kohn–Sham ones at the supercell's one k-point, which misses the band edges, and count from that functional's own valence-band top with no correction for the cell's charge, so they aren't transition levels. The nearest atoms needn't all be bonded.", "host_band_edges_on_r²SCAN's_structure_with_the_mean_potentials_aligned": {"r²SCAN": {"valence_band_top_eV": 0.0, "conduction_band_bottom_eV": 4.29}, "HSE06": {"valence_band_top_eV": -0.7, "conduction_band_bottom_eV": 4.68}}, "host_static_permittivity_in_r²SCAN_principal_values": [15.5, 19.6, 21.4], "r²SCAN": {"moments_and_shares": "within VASP's atomic spheres", "nearest_atoms_of_the_replaced_atom_Å": {"O": [2.04, 2.05, 2.13, 2.14, 2.15, 2.23, 2.25]}, "by_charge": {"+2": {"nearest_atoms_Å": {"O": [2.0, 2.02, 2.07, 2.08, 2.11, 2.19]}, "guest_off_its_site_Å": 0.08, "largest_move_of_a_host_atom_Å": 0.14, "the_cell's_moment_μB": 0, "highest_filled_orbital": {"eV": -0.1, "percent_on_the_guest": 1}, "lowest_empty_orbital": {"eV": 0.42, "percent_on_the_guest": 40}}, "+1": {"no_atom_moved_in_this_functional": true, "nearest_atoms_Å": {"O": [1.92, 1.97, 1.98, 2.03, 2.07, 2.11, 2.9]}, "guest_off_its_site_Å": 0.3, "largest_move_of_a_host_atom_Å": 0.37, "the_cell's_moment_μB": 1, "moment_on_the_guest_μB": 0.37, "highest_filled_orbital": {"eV": 0.0, "percent_on_the_guest": 16}, "lowest_empty_orbital": {"eV": 0.37, "percent_on_the_guest": 42}}, "0": {"no_atom_moved_in_this_functional": true, "nearest_atoms_Å": {"O": [1.97, 1.98, 2.04, 2.05, 2.1, 2.13, 2.89]}, "guest_off_its_site_Å": 0.29, "largest_move_of_a_host_atom_Å": 0.36, "the_cell's_moment_μB": 0, "highest_filled_orbital": {"eV": 0.29, "percent_on_the_guest": 47}, "lowest_empty_orbital": {"eV": 3.14, "percent_on_the_guest": 52}}, "-2": {"nearest_atoms_Å": {"O": [1.97, 2.01, 2.03, 2.05, 3.02, 3.06], "Zr": [2.85]}, "guest_off_its_site_Å": 0.83, "largest_move_of_a_host_atom_Å": 0.31, "the_cell's_moment_μB": 0, "highest_filled_orbital": {"eV": 1.25, "percent_on_the_guest": 72}, "lowest_empty_orbital": {"eV": 4.28, "percent_on_the_guest": 42}}, "-4": {"nearest_atoms_Å": {"O": [2.01, 2.43, 2.71], "Zr": [2.57, 2.95], "Hf": [2.61]}, "guest_off_its_site_Å": 1.41, "largest_move_of_a_host_atom_Å": 0.87, "the_cell's_moment_μB": 0, "highest_filled_orbital": {"eV": 1.71, "percent_on_the_guest": 61}, "lowest_empty_orbital": {"eV": 4.52, "percent_on_the_guest": 1}}}}, "HSE06": {"moments_and_shares": "Hirshfeld's and Voronoi's, in our DFT code", "nearest_atoms_of_the_replaced_atom_Å": {"O": [2.05, 2.06, 2.14, 2.14, 2.16, 2.24, 2.25]}, "by_charge": {"+2": {"nearest_atoms_Å": {"O": [1.94, 1.98, 1.98, 2.01, 2.03, 2.05, 2.73]}, "guest_off_its_site_Å": 0.38, "largest_move_of_a_host_atom_Å": 1.17, "the_cell's_moment_μB": 0, "highest_filled_orbital": {"eV": 0.33, "percent_on_the_guest": 33}, "lowest_empty_orbital": {"eV": 4.58, "percent_on_the_guest": 40}}, "+1": {"nearest_atoms_Å": {"O": [1.9, 1.95, 1.95, 2.0, 2.06, 2.1, 2.91]}, "guest_off_its_site_Å": 0.31, "largest_move_of_a_host_atom_Å": 0.36, "the_cell's_moment_μB": 1, "moment_on_the_guest_μB": 0.3, "highest_filled_orbital": {"eV": -0.01, "percent_on_the_guest": 6}, "lowest_empty_orbital": {"eV": 1.74, "percent_on_the_guest": 27}}, "0": {"nearest_atoms_Å": {"O": [1.95, 1.96, 2.03, 2.04, 2.08, 2.13, 2.89]}, "guest_off_its_site_Å": 0.3, "largest_move_of_a_host_atom_Å": 0.36, "the_cell's_moment_μB": 0, "highest_filled_orbital": {"eV": 0.22, "percent_on_the_guest": 34}, "lowest_empty_orbital": {"eV": 4.51, "percent_on_the_guest": 42}}, "-2": {"nearest_atoms_Å": {"O": [1.96, 2.0, 2.02, 2.03, 3.03, 3.06], "Zr": [2.86]}, "guest_off_its_site_Å": 0.85, "largest_move_of_a_host_atom_Å": 0.31, "the_cell's_moment_μB": 0, "highest_filled_orbital": {"eV": 1.24, "percent_on_the_guest": 63}, "lowest_empty_orbital": {"eV": 5.65, "percent_on_the_guest": 13}}, "-4": {"nearest_atoms_Å": {"O": [2.0, 2.45, 2.72], "Zr": [2.59, 2.93], "Hf": [2.6]}, "guest_off_its_site_Å": 1.41, "largest_move_of_a_host_atom_Å": 0.84, "the_cell's_moment_μB": 0, "highest_filled_orbital": {"eV": 2.03, "percent_on_the_guest": 50}, "lowest_empty_orbital": {"eV": 5.7, "percent_on_the_guest": 0}}}}, "DD-RSH-CAM": {"moments_and_shares": "Hirshfeld's and Voronoi's, in our DFT code", "nearest_atoms_of_the_replaced_atom_Å": {"O": [2.05, 2.06, 2.13, 2.14, 2.15, 2.26, 2.26]}, "by_charge": {"+2": {"nearest_atoms_Å": {"O": [1.98, 1.99, 2.0, 2.02, 2.05, 2.72]}, "guest_off_its_site_Å": 0.38, "largest_move_of_a_host_atom_Å": 1.19, "the_cell's_moment_μB": 0, "highest_filled_orbital": {"eV": 0.19, "percent_on_the_guest": 30}, "lowest_empty_orbital": {"eV": 5.7, "percent_on_the_guest": 38}}, "+1": {"nearest_atoms_Å": {"O": [1.95, 1.96, 1.96, 1.99, 2.06, 2.09, 2.92]}, "guest_off_its_site_Å": 0.34, "largest_move_of_a_host_atom_Å": 0.36, "the_cell's_moment_μB": 1, "moment_on_the_guest_μB": 0.1, "highest_filled_orbital": {"eV": 0.0, "percent_on_the_guest": 8}, "lowest_empty_orbital": {"eV": 3.45, "percent_on_the_guest": 10}}, "0": {"nearest_atoms_Å": {"O": [1.94, 1.95, 2.03, 2.03, 2.07, 2.12, 2.9]}, "guest_off_its_site_Å": 0.29, "largest_move_of_a_host_atom_Å": 0.37, "the_cell's_moment_μB": 0, "highest_filled_orbital": {"eV": 0.12, "percent_on_the_guest": 30}, "lowest_empty_orbital": {"eV": 5.65, "percent_on_the_guest": 41}}, "-2": {"nearest_atoms_Å": {"O": [1.96, 2.01, 2.02, 2.03, 3.03, 3.07], "Zr": [2.88]}, "guest_off_its_site_Å": 0.85, "largest_move_of_a_host_atom_Å": 0.32, "the_cell's_moment_μB": 0, "highest_filled_orbital": {"eV": 1.25, "percent_on_the_guest": 69}, "lowest_empty_orbital": {"eV": 6.76, "percent_on_the_guest": 6}}, "-4": {"nearest_atoms_Å": {"O": [1.99, 2.49, 2.73], "Zr": [2.6, 2.91], "Hf": [2.61]}, "guest_off_its_site_Å": 1.42, "largest_move_of_a_host_atom_Å": 0.84, "the_cell's_moment_μB": 0, "highest_filled_orbital": {"eV": 2.28, "percent_on_the_guest": 52}, "lowest_empty_orbital": {"eV": 6.76, "percent_on_the_guest": 0}}}}}, "structure": {"host": {"relaxed_in": "r²SCAN", "relaxed_by": "our DFT code", "cell": {"a": 5.133, "b": 5.204, "c": 5.312, "alpha": 89.89, "beta": 80.57, "gamma": 89.85}, "sites": [["Hf", "2i", 0.2229, 0.4587, 0.2084], ["Zr", "2i", 0.2246, 0.0427, 0.7095], ["O", "2i", 0.0505, 0.7554, 0.9784], ["O", "2i", 0.052, 0.7403, 0.4782], ["O", "2i", 0.4289, 0.167, 0.3435], ["O", "2i", 0.4318, 0.3345, 0.8447]], "starting_structure": "an ordered model of a disordered alloy, made by putting other elements into a structure from the Materials Project or the Crystallography Open Database and relaxing it with the learned potential PET-OMat"}, "defect_in_r²SCAN": {"supercell_vectors_Å": [[-6.006, 5.199, -5.218], [-6.042, -5.209, -5.214], [-3.35, 0.023, 10.493]], "the_16_nearest_atoms_from_the_guest_by_charge_Å": {"+2": [["O", 1.62, 1.03, -0.18], ["O", 0.77, -0.71, -1.7], ["O", 1.17, -1.45, 0.79], ["O", -1.53, -1.08, -0.88], ["O", -1.0, 1.47, -1.08], ["O", -0.59, 1.39, 1.47], ["O", -1.09, -0.99, 1.62], ["Hf", 2.54, 0.4, -2.15], ["Zr", -0.44, -2.25, -2.55], ["Hf", -2.67, 0.44, -2.11], ["Zr", -2.21, 2.59, 0.51], ["Zr", 0.47, -2.17, 2.7], ["Zr", -2.25, -2.66, 0.51], ["O", -3.4, 1.11, -0.24], ["O", 1.32, 1.87, -2.81], ["Hf", -1.76, 0.45, 3.17]], "+1": [["O", 1.62, 1.03, -0.08], ["O", 0.94, -1.47, 0.91], ["O", 0.72, -0.8, -1.67], ["O", -1.11, 1.4, -0.96], ["O", -1.61, -1.13, -0.63], ["O", -0.75, 1.15, 1.6], ["O", -1.41, -1.36, 2.14], ["Hf", 2.46, 0.33, -1.99], ["Zr", -0.55, -2.32, -2.34], ["O", 1.21, 1.8, -2.65], ["Zr", -2.3, 2.44, 0.71], ["Hf", -2.81, 0.35, -1.94], ["Zr", -2.31, -2.7, 0.75], ["O", -3.53, 1.01, -0.08], ["Zr", 0.28, -2.25, 2.92], ["O", 3.45, -1.19, -0.73]], "0": [["O", 1.72, 0.96, -0.04], ["O", 0.73, -0.8, -1.66], ["O", -1.11, 1.42, -0.97], ["O", 0.99, -1.53, 0.93], ["O", -1.62, -1.16, -0.65], ["O", -0.73, 1.17, 1.62], ["O", -1.4, -1.35, 2.13], ["Hf", 2.46, 0.32, -1.96], ["Zr", -0.54, -2.32, -2.34], ["Hf", -2.78, 0.33, -1.94], ["Zr", -2.28, 2.43, 0.71], ["O", 1.22, 1.8, -2.65], ["Zr", -2.29, -2.7, 0.74], ["O", -3.51, 0.99, -0.07], ["Zr", 0.32, -2.24, 2.88], ["O", 3.49, -1.22, -0.74]], "-2": [["O", 0.85, -1.77, -0.2], ["O", -1.01, 1.6, 0.69], ["O", 1.52, 0.94, -0.95], ["O", -1.51, -1.06, 0.91], ["Zr", 0.22, -2.19, 1.82], ["O", 0.45, -0.68, -2.91], ["O", -1.54, 1.66, -2.06], ["O", 1.45, -0.74, 2.62], ["O", -2.09, -1.26, -1.91], ["Hf", -2.07, 0.44, 2.3], ["O", 1.93, 1.97, 1.6], ["Zr", 0.18, 3.05, 1.86], ["Zr", -2.49, -2.57, -0.4], ["Hf", 2.09, 0.35, -2.93], ["Zr", -2.52, 2.57, -0.39], ["O", -0.47, 1.53, 3.27]], "-4": [["O", 0.55, -0.54, 1.77], ["O", -0.23, 0.59, -1.91], ["O", 1.14, 2.11, 0.39], ["Zr", -1.23, -1.22, -1.9], ["Hf", 1.68, 1.4, -1.42], ["O", -2.66, -0.33, -0.42], ["Zr", 2.13, -1.65, 1.2], ["O", 2.97, -0.19, -0.2], ["O", 0.55, -2.34, -2.18], ["O", -1.97, -0.22, 2.59], ["O", -1.95, 2.59, -0.52], ["O", -1.81, -2.78, -0.43], ["O", 1.01, -3.23, 0.49], ["Zr", -2.87, -1.57, 1.18], ["Zr", -0.29, -1.19, 3.47], ["O", 2.4, -0.11, -2.81]]}}}, "notes": {"on all the methods": ["Charges from +2 to −4 were calculated, in a supercell of 72 atoms whose images lie 9.5 Å apart. There, at one mean-value k-point, away from Γ, VASP relaxed 147 defect structures with PBEsol, and then, with r²SCAN, the best at each charge that the defect held. A relaxation stops, often at its first step in the second functional, once it is predicted to gain under 4 meV more in the first or 8 meV in the second (16 after its first step), and that gain is counted. One that runs out of steps may have up to 50 meV left. The size correction (after Kumagai and Oba) uses a static permittivity of 16 to 21 by axis. Of the structures in PBEsol, 68 began from random distortions, at charges of +2, +1, 0, −1, −2, −3 and −4. Where PBEsol left other forms near the best there, the lowest few were relaxed in r²SCAN too. Last, eleven in PBEsol began from the best structure of a nearby charge. That stage found no clearly lower state that is counted. After all that, one more structure was supplied, since other runs of ours suggested a lower state or a further stable charge. At +2 there was one that we had relaxed from the same defect's structure in a like crystal. That one was relaxed in r²SCAN in the first supercell and, if it was sound there, in the larger one, which decides. At +2 it gave no clearly lower state that is counted in r²SCAN.", "An electron that might trap itself beside it wasn't sought.", "Only the nearest neighbours are listed, so longer bonds may be left out.", "Every value leaves out spin–orbit coupling, which in r²SCAN hardly changes the host's gap. It is strong in the 5d shell of Pt, so any level or spin that involves that shell is less sure.", "The host was relaxed with its symmetry kept. On a coarser k-mesh that both codes took, VASP's gap with the supercell's PAW files differs from our DFT code's in HSE06 by −0.027 eV (−0.5%), and in DD-RSH-CAM by −0.047 eV (−0.7%). The conduction-band bottom is set by our DFT code's gap, so depths below it from VASP's cells would change by as much against VASP's own.", "DD-RSH-CAM's share of exact exchange comes from the electronic permittivity in r²SCAN, and wasn't made self-consistent. Fitted to the screening in the random-phase approximation on r²SCAN's bands, its inverse range is 1.49 Å⁻¹.", "The search can still miss a lower structure. In 91 settled defects of a random sample, twelve further random starting structures at each charge that they held lowered the least energy at some Fermi level by over 0.1 eV in 11, in r²SCAN's first supercell. The median of those falls was 0.4 eV (17% of the gap), and the largest 1.9 eV. Counting unstable charges too, 27 of 424 states fell by over 0.1 eV. This record's values include no such further random structures.", "To scale any error here, 0.1 eV is 1.9% of this crystal's gap in HSE06. The tests and other runs of ours that the methods' notes cite mostly used earlier builds of the programs."], "on r²SCAN": ["Aligned by the mean electrostatic potential, HSE06's valence-band top lies 0.70 eV below r²SCAN's, and its conduction-band bottom 0.39 eV above r²SCAN's, whose gap is 4.29 eV with the supercell's settings. Unless it is said below, a deep level stays put while those edges move, so its depth changes by that edge's shift.", "With r²SCAN, VASP also relaxed the states that are stable or nearly so in a larger supercell, of 144 atoms whose images lie 12.4 Å apart, and corrected them likewise. That changed their energies by +0.06 eV at +2, 0.00 eV at +1, +0.03 eV at 0, +0.03 eV at −1, +0.03 eV at −2, +0.04 eV at −3 and +0.05 eV at −4. The results include those changes, while the structures and the relaxation that follows a capture are the first cell's. Any other charge takes the change of the nearest one that was repeated. Counting from the valence-band top, the first cell alone gave (+2/+1) at 0.39 eV; (+1/0) at 0.94 eV; (0/−2) at 2.93 eV; (−2/−4) at 4.52 eV.", "The level (0/−2) takes more than one electron at once (negative U), and there the charge −1 lies 0.40 eV higher. The level (−2/−4) takes more than one electron at once (negative U), and there the charge −3 lies 0.42 eV higher.", "At a charge of 0, it has 6 O at 1.97 to 2.13 Å, where Hf had 7 O at 2.04 to 2.25 Å (of which 1 O is now 2.89 Å away), and lies 0.3 Å off the site. At a charge of +1, with one unpaired electron and 80% of the atoms' spin on one Pt and two O, it has 6 O at 1.92 to 2.11 Å, where Hf had 7 O at 2.04 to 2.25 Å (of which 1 O is now 2.90 Å away), and lies 0.3 Å off the site. At a charge of −2, it has 4 O at 1.97 to 2.05 Å, where Hf had 7 O at 2.04 to 2.25 Å (of which 3 O are now 3.02 to 3.11 Å away), and lies 0.8 Å off the site.", "At a charge of −1 the defect can capture an electron from the conduction-band bottom, which frees 2.84 eV. The atoms then move, by 15.2 amu^½ Å in mass-weighted distance, and give 2.40 eV to phonons, so the emission peaks at 0.45 eV. Of that relaxation, 0.30 eV is the correction for the cell's size, mostly for the ions' polarisation beyond it. The motion and its forces are only those within the cell. Any error in HSE06's gap passes into these energies. So this capture's relaxation probably includes a step from one well to another, which one pair of parabolas doesn't describe, and no phonon energy, Huang–Rhys factor, barrier or width is given. This capture is at the level (−1/−2), 2.53 eV above the valence-band top and 2.84 eV below the conduction-band bottom. That isn't among the levels above, since the state at a charge of −1 misses being stable by 0.40 eV where it comes nearest. In that state, with one unpaired electron and 67% of the atoms' spin on one Pt, it has 6 O at 1.99 to 2.28 Å, where Hf had 7 O at 2.04 to 2.25 Å (of which 1 O is now 2.88 Å away), and lies 0.3 Å off the site. This isn't the light of a transition within Pt's own d or f shells, which wasn't calculated. By these energies so much of what the capture frees goes to phonons that it would hardly give light, so its peak is only for information. The electron is taken from its band's edge, though by this method it first traps itself in this crystal, by 0.17 eV, which would lower the zero-phonon line by as much. In our tests of an earlier version of this method in GaN, emission peaks were 0.15 to 0.9 eV too low, or 4 to 26% of its gap.", "Where Pt has a partly filled d or f shell, its levels are less sure, since r²SCAN misplaces such a shell.", "O₂ is taken as no richer than at 1000 K and 1 bar, and all else is at 0 K. With the Fermi level less than 1.73 eV below the conduction-band bottom its energy is below zero, so it would form until it had pushed the Fermi level back.", "The level (+2/+1) lies inside r²SCAN's own valence band, and would leave the gap if it moved with that edge to HSE06's. By this method, the last hole at a charge of +2 is bound hardly more deeply, if at all, than one that traps itself in the perfect crystal, which gains 0.35 eV with its self-interaction avoided. So it may belong or pass to the host, and that charge may not be stable. HSE06 often makes so wide a gap too narrow, by a few tenths of an eV or, in the widest, by over 2 eV, so levels may lie further from one edge or both than is given, and one just inside the true gap may be missed. The edges' error also passes into the formation energies of charged states, and of those with a shallow or localised carrier.", "The chemical potentials rest on energies at 0 K in r²SCAN, by our DFT code, of the elements, the host and any competing phases, each relaxed within its symmetry and searched for lower magnetic states in small cells. Those phases were picked from lists of known and predicted crystals by earlier calculations and learned potentials' estimates, so one may have been missed. Unmeasured cells that seem to be only the host with a little of the guest weren't counted."], "on HSE06": ["Our DFT code then relaxed the perfect cell and eight of the defect's structures in HSE06, on the same lattice. The perfect cell's atoms moved by up to 0.02 Å, which gained 0.10 eV, and the defect's structures were given the same moves beforehand. The valence-band top and the gap of 5.45 eV are HSE06's by our DFT code for the crystal's own cell, whose atoms were relaxed likewise, but on a k-mesh and with its symmetry kept. That widened the gap by 0.07 eV.", "At each structure's end our DFT code searched for a lower electronic state, with the net spin free. The atoms were held in that search, so it can miss a state that is lower only once they have moved. For the states that count it found none more than 0.03 eV lower.", "Last, this hybrid relaxed the defect straight from each supplied structure. At +2 that gave the state that counts, whose gain on relaxing is from there.", "With r²SCAN, VASP also relaxed the states that are stable or nearly so in a larger supercell, of 144 atoms whose images lie 12.4 Å apart, and corrected them likewise. That changed their energies by +0.06 eV at +2, 0.00 eV at +1, +0.03 eV at 0, +0.03 eV at −1, +0.03 eV at −2, +0.04 eV at −3 and +0.05 eV at −4. HSE06 wasn't run in that cell, and its energies at those charges are given the same changes. Any other charge takes the change of the nearest one that was repeated. But the hybrid's state takes +0.13 eV at +2 instead, which is r²SCAN's change for another of its structures or spins.", "As the Fermi level rises through the gap, the defect's charge goes from +2 to +1, then 0, then −2, then −4. (+2/+1) lies 0.58 eV above the valence-band top and 4.87 eV below the conduction-band bottom. (+1/0) lies 0.83 eV above the valence-band top and 4.61 eV below the conduction-band bottom. (0/−2) lies 2.95 eV above the valence-band top and 2.50 eV below the conduction-band bottom. It takes more than one electron at once (negative U), and there the charge −1 lies 0.42 eV higher. (−2/−4) lies 4.69 eV above the valence-band top and 0.76 eV below the conduction-band bottom. It takes more than one electron at once (negative U), and there the charge −3 lies 0.45 eV higher.", "Counting from the valence-band top, the study from r²SCAN's energies, in HSE06's gap of 5.38 eV on r²SCAN's structure, has (+2/+1) at 0.33 eV; (+1/0) at 0.97 eV; (0/−2) at 2.94 eV; (−2/−4) at 4.54 eV.", "At a charge of 0, it has 6 O at 1.95 to 2.13 Å, where Hf had 7 O at 2.05 to 2.25 Å (of which 1 O is now 2.89 Å away), and lies 0.3 Å off the site. At a charge of +1, with one unpaired electron and 87% of the atoms' spin on one O and one Pt, it has 6 O at 1.90 to 2.10 Å, where Hf had 7 O at 2.05 to 2.25 Å (of which 1 O is now 2.91 Å away), and lies 0.3 Å off the site. At a charge of +2, it has 6 O at 1.94 to 2.05 Å, where Hf had 7 O at 2.05 to 2.25 Å (of which 1 O is now 2.73 Å away), and lies 0.4 Å off the site, and one O atom has moved 1.2 Å off its site, and two O have formed a bond of 1.47 Å. At a charge of −2, it has 4 O at 1.96 to 2.03 Å, where Hf had 7 O at 2.05 to 2.25 Å (of which 3 O are now 3.03 to 3.12 Å away), and lies 0.8 Å off the site.", "The defect's own relaxation in HSE06 gained 0.09 eV at +2, 0.13 eV at +1, 0.03 eV at 0, 0.02 eV at −1, 0.02 eV at −2, 0.01 eV at −3 and 0.03 eV at −4.", "The following capture's numbers are only for information, and aren't settled, since one of its two states isn't counted as stable. At a charge of −1 the defect can capture an electron from the conduction-band bottom, which frees 2.92 eV. The atoms then move, by 15.6 amu^½ Å in mass-weighted distance, and give 2.56 eV to phonons, so the emission peaks at 0.36 eV. Of that relaxation, 0.32 eV is the correction for the cell's size, mostly for the ions' polarisation beyond it. The motion and its forces are only those within the cell. Any error in HSE06's gap passes into these energies. So this capture's relaxation probably includes a step from one well to another, which one pair of parabolas doesn't describe, and no phonon energy, Huang–Rhys factor, barrier or width is given. This capture is at the level (−1/−2), 2.53 eV above the valence-band top and 2.92 eV below the conduction-band bottom. That isn't among the levels above, since the state at a charge of −1 misses being stable by 0.42 eV where it comes nearest. In that state, with one unpaired electron and 64% of the atoms' spin on one Pt, it has 6 O at 1.97 to 2.28 Å, where Hf had 7 O at 2.05 to 2.25 Å (of which 1 O is now 2.89 Å away), and lies 0.3 Å off the site.", "Where Pt has a partly filled d or f shell, its levels are less sure, since its starting structures and spins come mostly from semilocal functionals, and a hybrid too can misplace such a shell.", "In the study in r²SCAN, the last hole at a charge of +2 is bound hardly more deeply, if at all, than one that traps itself in the perfect crystal, which gains 0.35 eV with its self-interaction avoided. So it may belong or pass to the host, and that charge may not be stable. HSE06 often makes so wide a gap too narrow, by a few tenths of an eV or, in the widest, by over 2 eV, so levels may lie further from one edge or both than is given, and one just inside the true gap may be missed.", "The search didn't go past a charge of +2, at which two O are bonded to each other. Such a state can often take a further hole, so a higher charge may be stable.", "The search can miss holes that are trapped on separate anions, and the hybrid was given a further start for them only where its notes say so, on one choice of atoms. So a state with several holes may lie lower than any here, by some tenths of an eV or more, which would move or add levels on the valence band's side.", "At a charge of +2, some of the holes are in a bond between the host's own O atoms. In HSE06 the lowest such bond that we found in the perfect crystal, calculated likewise, has its own level (+2/0) 0.58 eV above the valence-band top. To move two of the defect's holes into one far away would cost 0.26 eV at +2."], "on DD-RSH-CAM": ["Our DFT code then relaxed the perfect cell and eight of the defect's structures in DD-RSH-CAM, on the same lattice. The perfect cell's atoms moved by up to 0.06 Å, which gained 0.20 eV, and the defect's structures were given the same moves beforehand. The valence-band top and the gap of 6.53 eV are DD-RSH-CAM's by our DFT code for the crystal's own cell, whose atoms were relaxed likewise, but on a k-mesh and with its symmetry kept. That widened the gap by 0.14 eV. DD-RSH-CAM's share of exact exchange falls from 100% at short range to 21% at long range, which is the inverse of the crystal's electronic permittivity, and is half way between at 0.3 Å. Where a band edge is made of d levels whose shell isn't full, DD-RSH-CAM's gap can be far too wide: by 1 to 3 eV in the monoxides from MnO to NiO (Liu et al., 2020, J. Phys.: Condens. Matter 32, 015502). In our tests it is 0.7 eV too wide in TiO₂, whose shell is empty, and in LiCoO₂, whose cobalt has no moment, it is 6.5 eV where HSE06 gives 4.2.", "At each structure's end our DFT code searched for a lower electronic state, with the net spin free. The atoms were held in that search, so it can miss a state that is lower only once they have moved. For the states that count it found none more than 0.03 eV lower.", "Last, this hybrid relaxed the defect straight from each supplied structure. At +2 that gave the state that counts, whose gain on relaxing is from there.", "With r²SCAN, VASP also relaxed the states that are stable or nearly so in a larger supercell, of 144 atoms whose images lie 12.4 Å apart, and corrected them likewise. That changed their energies by +0.06 eV at +2, 0.00 eV at +1, +0.03 eV at 0, +0.03 eV at −1, +0.03 eV at −2, +0.04 eV at −3 and +0.05 eV at −4. DD-RSH-CAM wasn't run in that cell, and its energies at those charges are given the same changes. Any other charge takes the change of the nearest one that was repeated. But the hybrid's state takes +0.13 eV at +2 instead, which is r²SCAN's change for another of its structures or spins.", "As the Fermi level rises through the gap, the defect's charge goes from +2 to +1, then 0, then −2, then −4. (+2/+1) lies 1.23 eV above the valence-band top and 5.30 eV below the conduction-band bottom. (+1/0) lies 1.63 eV above the valence-band top and 4.90 eV below the conduction-band bottom. (0/−2) lies 3.50 eV above the valence-band top and 3.03 eV below the conduction-band bottom. It takes more than one electron at once (negative U), and there the charge −1 lies 0.30 eV higher. (−2/−4) lies 5.39 eV above the valence-band top and 1.14 eV below the conduction-band bottom. It takes more than one electron at once (negative U), and there the charge −3 lies 0.37 eV higher.", "Counting from the valence-band top, the study from r²SCAN's energies, in HSE06's gap of 5.4 eV, has (+2/+1) at 0.33 eV; (+1/0) at 0.97 eV; (0/−2) at 2.94 eV; (−2/−4) at 4.54 eV. That puts (+2/+1) 5.05 eV, (+1/0) 4.41 eV, (0/−2) 2.44 eV and (−2/−4) 0.84 eV below HSE06's conduction-band bottom.", "At a charge of 0, it has 6 O at 1.94 to 2.12 Å, where Hf had 7 O at 2.05 to 2.26 Å (of which 1 O is now 2.90 Å away), and lies 0.3 Å off the site. At a charge of +1, with one unpaired electron and 82% of the atoms' spin on one O, it has 6 O at 1.95 to 2.09 Å, where Hf had 7 O at 2.05 to 2.26 Å (of which 1 O is now 2.92 Å away), and lies 0.3 Å off the site. At a charge of −2, it has 4 O at 1.96 to 2.03 Å, where Hf had 7 O at 2.05 to 2.26 Å (of which 3 O are now 3.03 to 3.13 Å away), and lies 0.9 Å off the site.", "The defect's own relaxation in DD-RSH-CAM gained 0.15 eV at +2, 0.42 eV at +1, 0.05 eV at 0, 0.03 eV at −1, 0.05 eV at −2, 0.04 eV at −3 and 0.08 eV at −4.", "The following capture's numbers are only for information, and aren't settled, since one of its two states isn't counted as stable. At a charge of −1 the defect can capture an electron from the conduction-band bottom, which frees 3.33 eV. The atoms then move, by 15.6 amu^½ Å in mass-weighted distance, and give 2.56 eV to phonons, so the emission peaks at 0.78 eV. Of that relaxation, 0.34 eV is the correction for the cell's size, mostly for the ions' polarisation beyond it. The motion and its forces are only those within the cell. Any error in DD-RSH-CAM's gap passes into these energies. So this capture's relaxation probably includes a step from one well to another, which one pair of parabolas doesn't describe, and no phonon energy, Huang–Rhys factor, barrier or width is given. This capture is at the level (−1/−2), 3.19 eV above the valence-band top and 3.33 eV below the conduction-band bottom. That isn't among the levels above, since the state at a charge of −1 misses being stable by 0.30 eV where it comes nearest. In that state, with one unpaired electron and 68% of the atoms' spin on one Pt, it has 6 O at 1.97 to 2.29 Å, where Hf had 7 O at 2.05 to 2.26 Å (of which 1 O is now 2.89 Å away), and lies 0.3 Å off the site.", "Where Pt has a partly filled d or f shell, its levels are less sure, since its starting structures and spins come mostly from semilocal functionals, and a hybrid too can misplace such a shell.", "In the study in r²SCAN, the last hole at a charge of +2 is bound hardly more deeply, if at all, than one that traps itself in the perfect crystal, which gains 0.35 eV with its self-interaction avoided. So it may belong or pass to the host, and that charge may not be stable.", "The search didn't go past a charge of +2, at which two O are bonded to each other. Such a state can often take a further hole, so a higher charge may be stable.", "The search can miss holes that are trapped on separate anions, and the hybrid was given a further start for them only where its notes say so, on one choice of atoms. So a state with several holes may lie lower than any here, by some tenths of an eV or more, which would move or add levels on the valence band's side.", "At a charge of +2, some of the holes are in a bond between the host's own O atoms. In DD-RSH-CAM the lowest such bond that we found in the perfect crystal, calculated likewise, has its own level (+2/0) 1.29 eV above the valence-band top. To move two of the defect's holes into one far away would cost 0.27 eV at +2."]}, "run_times": ["HSE06 single point, with a search for lower states, in our DFT code, 2 runs (72 atoms): 389 to 518 s each on 8 vCPUs (AMD EPYC, Intel Xeon).", "HSE06 relaxation, with a search for lower states, in our DFT code, 8 runs (72 atoms): 307 to 2,673 s each on 8 vCPUs (AMD EPYC, Intel Xeon).", "HSE06 band edges of the host in our DFT code (12 atoms): 26 s on 16 vCPUs (AMD EPYC).", "HSE06 relaxation of the host's own cell in our DFT code (12 atoms): 180 s on 8 vCPUs (Intel Xeon).", "HSE06 band edges of the host in our DFT code (12 atoms): 40 s on 8 vCPUs (AMD EPYC).", "DD-RSH-CAM single point, with a search for lower states, in our DFT code, 2 runs (72 atoms): 502 to 738 s each on 8 vCPUs (AMD EPYC).", "DD-RSH-CAM relaxation, with a search for lower states, in our DFT code, 8 runs (72 atoms): 609 to 2,374 s each on 8 vCPUs (AMD EPYC, Intel Xeon).", "DD-RSH-CAM band edges of the host in our DFT code (12 atoms): 32 s on 16 vCPUs (AMD EPYC).", "DD-RSH-CAM relaxation of the host's own cell in our DFT code (12 atoms): 278 s on 8 vCPUs (Intel Xeon).", "DD-RSH-CAM band edges of the host in our DFT code (12 atoms): 132 s on 8 vCPUs (AMD EPYC).", "HSE06 relaxation, with a search for lower states, in our DFT code (72 atoms): 22 s on one H100.", "DD-RSH-CAM relaxation, with a search for lower states, in our DFT code (72 atoms): 38 s on one H100.", "HSE06 single point of a reference in our DFT code, 2 runs (1 to 2 atoms): 17 to 61 s each on 8 vCPUs (AMD EPYC).", "r²SCAN single point, with a search for lower states, in our DFT code, 6 runs (72 atoms): 46 to 302 s each on 8 vCPUs (AMD EPYC, Intel Xeon).", "r²SCAN single point of a reference in our DFT code, 2 runs (1 to 2 atoms): 3 to 6 s each on 8 vCPUs (AMD EPYC).", "G₀W₀ of the host in our DFT code (12 atoms): 62 s on 16 vCPUs (Intel Xeon).", "G₀W₀ of a doped supercell in our DFT code, 4 runs (72 atoms): 58 to 203 s each on 16 vCPUs (AMD EPYC, Intel Xeon)."]}